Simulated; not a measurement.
{"subject": "Diffusion of Ni in place of Si, with one Si vacancy, along the (113) twin boundary of TiSi2 (C54)", "series": ["Vacancies, alone or with a guest, diffusing along the (113) twin boundary of TiSi2 (C54), in which the moving element changes", "Diffusion of Ni in place of Si, with one Si vacancy, along grain boundaries of TiSi2 (C54), in which the boundary changes"], "method": "Plane-wave PAW r²SCAN, at a cutoff of 480 eV, with no spin–orbit coupling, zero-point energy, tunnelling or entropy. The periodic cell has 144 sites and one defect, 8.3 Å from its images. Its size is fixed, as are the atoms at its second boundary, 14.3 Å away. The perfect crystal's cell has 96 sites, and meshes that are about as dense. A learned potential proposed the defect's forms and the hops between them, some of several atoms at once, within about 4.5 Å of the boundary. An optimiser of ours then relaxed on r²SCAN's forces the forms that might be lowest, and the forms and saddles of the lowest routes, aiming at 0.03 eV/Å, on 5 k-points and with a Gaussian smearing of 0.25 eV. It passed by those of the host's hops that the potential, corrected by the case's DFT results, put about 0.3 eV or more under their route's top. For some lesser hop it found only a path that stays under the route's top, and no saddle. Hops in which atoms pass from site to site in a ring round the cell, or that take an antisite about half its width from the rest of the defect, were left out. Each relaxed hop was traced from end to end, in steps that move no atom by more than about 1 Å, so a short one may have no points but its ends and its top. No frequencies were calculated. Each energy is a single point on 28 k-points, with a search for lower electronic states, extrapolated from a smearing of 0.15 eV. There the program solves a few k-points and interpolates to the rest, and the search's trials take a coarser mesh. The other methods are such single points on r²SCAN's deciding structures, on 28 k-points, scaled to their own volume of TiSi2: PBEsol (360 eV, lengths × 0.996) and RPBE (360 eV, lengths × 1.0114). Lengths, charges and moments are r²SCAN's. A route is a chain of hops that carries Ni on without end, at least partly along the named direction, and its migration barrier is its highest point over that defect's lowest form. A guest and its vacancy or extra atom travel together, within about half the cell's width, so routes on which they part are left out. Of the host's atoms only Si was sent from site to site, so forms and routes with antisites weren't sought, though any that turned up count. They could raise or lower the barrier. Each migration barrier counts from the lowest state in its own cell, so where the boundary binds the mover it can have a higher one than the crystal and still carry more.", "known_errors": "In random cases without a gap, a second search, twice as hard and on another potential, changed the easiest direction's value by 0.03 eV on average (2% of the mean value), and by over 0.1 eV in 4 of 32, and the other direction's by 0.02 eV on average (1% of the mean value), and by over 0.1 eV in 3 of 32. In tests, mostly of metals' grain boundaries, a new search in a cell of about twice the area changed the easiest direction's value by 0.15 eV on average (8% of the mean value), and by over 0.1 eV in 7 of 12, and the other direction's by 0.13 eV on average (6% of the mean value), and by over 0.1 eV in 3 of 11. One ordered boundary or interface at 0 K isn't a real one, which is more disordered and has many routes. ", "lab_check": "Too few measurements could be compared to pass or fail our migration barriers in conducting compounds. The mean error of r²SCAN was 1.56 eV for 3 loosely measured activation energies of guests in films of TiN (205% of their size, with all of ours too high). Such measurements disagree widely, and a film may have open gaps between its grains.", "clean_boundary": {"method": "r²SCAN", "crystal": "C54", "disorientation_deg": 68.98, "energy_J_m2": 1.369, "excess_volume_A": 0.21, "roomiest_hole_radius_A": 2.13, "roomiest_hole_radius_in_the_bulk_A": 1.74, "repeat_in_coincidence_cells": 1, "found_by": "A search of 7,218 trials on interatomic potentials, ranked by the learned PET-MAD, varied the grains' slide, the boundary's number of atoms and its repeat, at the crystal's composition. r²SCAN relaxed the lowest candidates, and this is the lowest of those that ended soundly, or the simplest that ties with it. Another form lies within 3% of its energy."}, "doubts": ["Some of these results are doubtful; see the notes after them."], "in_the_perfect_crystal": [{"defect": "Ni in place of Si, with one Si vacancy", "searched": {"PET-MAD": {"starts": 48, "forms": 29, "paths": 323}, "r²SCAN": {"forms": 6, "paths": 4, "further_tops_looked_at": 14}}, "forms": [{"form": "A", "Ni": {"neighbours_A": {"Si": [2.42, 2.42, 2.42, 2.43], "Ti": [2.5, 2.51]}, "next_atom_beyond_those_A": 3.14, "Voronoi_volume_A3": 15.8, "from_the_nearest_Si_site_A": 1.33, "Bader_charge_e": -0.54, "moment_muB": 0.0}, "emptiest_Si_site_before_it_was_emptied": {"neighbours_A": {"Si": [2.52, 2.52, 2.67, 2.79, 2.79, 3.19, 3.19, 3.19, 3.19], "Ti": [2.55, 2.55, 2.74, 2.74, 2.78]}, "next_atom_beyond_those_A": 4.18, "Voronoi_volume_A3": 13.9}, "nearest_atom_to_that_site_now_A": 1.35, "Ni_to_that_A": 1.35, "over_the_lowest_form_eV": {"r²SCAN": 0.0}}, {"form": "B", "Ni": {"neighbours_A": {"Si": [2.39, 2.51, 2.54, 2.6, 2.65], "Ti": [2.55, 2.63, 2.67, 2.73, 2.84]}, "next_atom_beyond_those_A": 3.21, "Voronoi_volume_A3": 13.4, "from_the_nearest_Si_site_A": 0.13, "Bader_charge_e": -0.61, "moment_muB": 0.0}, "emptiest_Si_site_before_it_was_emptied": {"neighbours_A": {"Si": [2.52, 2.52, 2.67, 2.79, 2.79, 3.19, 3.19, 3.19, 3.19], "Ti": [2.55, 2.55, 2.74, 2.74, 2.78]}, "next_atom_beyond_those_A": 4.18, "Voronoi_volume_A3": 13.9}, "nearest_atom_to_that_site_now_A": 2.54, "Ni_to_that_A": 3.07, "over_the_lowest_form_eV": {"r²SCAN": 0.24}}, {"form": "C", "Ni": {"neighbours_A": {"Si": [2.41, 2.45, 2.46, 2.67, 3.01], "Ti": [2.56, 2.62, 2.69, 2.73, 2.85]}, "next_atom_beyond_those_A": 3.16, "Voronoi_volume_A3": 14.1, "from_the_nearest_Si_site_A": 0.13, "Bader_charge_e": -0.7, "moment_muB": -0.0}, "emptiest_Si_site_before_it_was_emptied": {"neighbours_A": {"Si": [2.52, 2.52, 2.67, 2.79, 2.79, 3.19, 3.19, 3.19, 3.19], "Ti": [2.55, 2.55, 2.74, 2.74, 2.78]}, "next_atom_beyond_those_A": 4.18, "Voronoi_volume_A3": 13.9}, "nearest_atom_to_that_site_now_A": 2.5, "Ni_to_that_A": 2.89, "over_the_lowest_form_eV": {"r²SCAN": 0.39}}, {"form": "D", "Ni": {"neighbours_A": {"Si": [2.22, 2.22], "Ti": [2.53, 2.53, 2.55, 2.78, 2.8]}, "next_atom_beyond_those_A": 3.61, "Voronoi_volume_A3": 16.2, "from_the_nearest_Si_site_A": 1.48, "Bader_charge_e": -1.05, "moment_muB": -0.0}, "emptiest_Si_site_before_it_was_emptied": {"neighbours_A": {"Si": [2.52, 2.52, 2.67, 2.79, 2.79, 3.19, 3.19, 3.19, 3.19], "Ti": [2.55, 2.55, 2.74, 2.74, 2.78]}, "next_atom_beyond_those_A": 4.18, "Voronoi_volume_A3": 13.9}, "nearest_atom_to_that_site_now_A": 1.5, "Ni_to_that_A": 1.5, "over_the_lowest_form_eV": {"r²SCAN": 0.56}}], "main_hops": [{"hop": 1, "between_forms": ["C", "D"], "atoms_that_move_A": [["Ni", 1.56]], "Ni_at_the_top": {"neighbours_A": {"Si": [2.27, 2.38], "Ti": [2.5, 2.53, 2.55, 2.65]}, "next_atom_beyond_those_A": 3.02, "Voronoi_volume_A3": 15.6, "Bader_charge_e": -0.82, "moment_muB": -0.0}, "top_over_its_two_ends_eV": {"r²SCAN": [0.25, 0.08]}, "top_over_the_lowest_form_eV": {"r²SCAN": 0.64}}, {"hop": 2, "between_forms": ["C", "B"], "atoms_that_move_A": [["Si", 2.64]], "Si_at_the_top": {"neighbours_A": {"Si": [2.44], "Ti": [2.46, 2.52], "Ni": [2.49]}, "next_atom_beyond_those_A": 2.86, "Voronoi_volume_A3": 17.2, "Bader_charge_e": -0.56, "moment_muB": 0.0}, "top_over_its_two_ends_eV": {"r²SCAN": [0.46, 0.61]}, "top_over_the_lowest_form_eV": {"r²SCAN": 0.85}}], "lowest_route_in_any_direction": {"hops_in_a_repeat": 14, "repeat_A": 4.75, "highest_hop": 2, "migration_barrier_eV": {"r²SCAN": 0.85, "PBEsol": 0.8, "RPBE": 0.78}}}], "at_the_boundary": [{"defect": "Ni in place of Si, with one Si vacancy", "searched": {"PET-MAD": {"starts": 292, "forms": 373, "paths": 815}, "r²SCAN": {"forms": 39, "paths": 24, "further_tops_looked_at": 42}}, "forms": [{"form": "A", "Ni": {"height_A": 0.92, "neighbours_A": {"Si": [2.24, 2.29, 2.3, 2.31, 2.31], "Ti": [2.62, 2.72, 2.74]}, "next_atom_beyond_those_A": 3.17, "Voronoi_volume_A3": 12.4, "from_the_nearest_Si_site_A": 0.74, "Bader_charge_e": -0.94, "moment_muB": 0.0}, "emptiest_Si_site_before_it_was_emptied": {"height_A": 0.62, "neighbours_A": {"Si": [2.27, 2.4, 2.59, 2.65, 2.69], "Ti": [2.52, 2.62, 2.8, 2.91]}, "next_atom_beyond_those_A": 2.96, "Voronoi_volume_A3": 13.6}, "nearest_atom_to_that_site_now_A": 1.78, "Ni_to_that_A": 4.11, "over_the_lowest_form_eV": {"r²SCAN": 0.0}}, {"form": "B", "Ni": {"height_A": 0.72, "neighbours_A": {"Si": [2.34, 2.35, 2.39, 2.42, 2.43], "Ti": [2.53, 2.6]}, "next_atom_beyond_those_A": 2.96, "Voronoi_volume_A3": 13.7, "from_the_nearest_Si_site_A": 1.35, "Bader_charge_e": -0.58, "moment_muB": 0.0}, "emptiest_Si_site_before_it_was_emptied": {"height_A": 0.62, "neighbours_A": {"Si": [2.27, 2.4, 2.59, 2.65, 2.69], "Ti": [2.52, 2.62, 2.8, 2.91]}, "next_atom_beyond_those_A": 2.96, "Voronoi_volume_A3": 13.6}, "nearest_atom_to_that_site_now_A": 1.36, "Ni_to_that_A": 1.36, "host_atoms_well_off_their_sites": 1, "over_the_lowest_form_eV": {"r²SCAN": 0.62}}, {"form": "C", "Ni": {"height_A": 1.04, "neighbours_A": {"Si": [2.18, 2.25, 2.25, 2.34], "Ti": [2.41, 2.63, 2.63]}, "next_atom_beyond_those_A": 2.92, "Voronoi_volume_A3": 12.5, "from_the_nearest_Si_site_A": 1.39, "Bader_charge_e": -1.12, "moment_muB": 0.0}, "emptiest_Si_site_before_it_was_emptied": {"height_A": 0.62, "neighbours_A": {"Si": [2.27, 2.4, 2.59, 2.65, 2.69], "Ti": [2.52, 2.62, 2.8, 2.91]}, "next_atom_beyond_those_A": 2.96, "Voronoi_volume_A3": 13.6}, "nearest_atom_to_that_site_now_A": 1.8, "Ni_to_that_A": 3.23, "host_atoms_well_off_their_sites": 1, "over_the_lowest_form_eV": {"r²SCAN": 1.05}}, {"form": "D", "Ni": {"height_A": 0.94, "neighbours_A": {"Si": [2.24, 2.34, 2.35, 2.41, 2.42], "Ti": [2.51, 2.61, 2.78]}, "next_atom_beyond_those_A": 2.92, "Voronoi_volume_A3": 12.3, "from_the_nearest_Si_site_A": 1.2, "Bader_charge_e": -0.71, "moment_muB": 0.0}, "emptiest_Si_site_before_it_was_emptied": {"height_A": 2.13, "neighbours_A": {"Si": [2.53, 2.53, 2.55, 2.69, 2.81, 2.96, 3.14, 3.25, 3.26], "Ti": [2.57, 2.63, 2.67, 2.8, 2.82]}, "next_atom_beyond_those_A": 4.14, "Voronoi_volume_A3": 13.8}, "nearest_atom_to_that_site_now_A": 1.75, "Ni_to_that_A": 3.65, "host_atoms_well_off_their_sites": 3, "over_the_lowest_form_eV": {"r²SCAN": 1.24}}, {"form": "E", "Ni": {"height_A": 1.53, "neighbours_A": {"Si": [2.18, 2.18, 2.23, 2.28], "Ti": [2.52, 2.64, 2.66, 2.69]}, "next_atom_beyond_those_A": 3.11, "Voronoi_volume_A3": 11.8, "from_the_nearest_Si_site_A": 0.81, "Bader_charge_e": -1.37, "moment_muB": 0.0}, "emptiest_Si_site_before_it_was_emptied": {"height_A": 0.62, "neighbours_A": {"Si": [2.27, 2.4, 2.59, 2.65, 2.69], "Ti": [2.52, 2.62, 2.8, 2.91]}, "next_atom_beyond_those_A": 2.96, "Voronoi_volume_A3": 13.6}, "nearest_atom_to_that_site_now_A": 1.76, "Ni_to_that_A": 3.82, "host_atoms_well_off_their_sites": 2, "over_the_lowest_form_eV": {"r²SCAN": 1.38}}, {"form": "F", "Ni": {"height_A": 2.14, "neighbours_A": {"Si": [2.32, 2.36, 2.39, 2.62], "Ti": [2.51, 2.67, 2.73, 2.74, 2.83]}, "next_atom_beyond_those_A": 2.95, "Voronoi_volume_A3": 13.2, "from_the_nearest_Si_site_A": 0.21, "Bader_charge_e": -0.65, "moment_muB": 0.0}, "emptiest_Si_site_before_it_was_emptied": {"height_A": 0.5, "neighbours_A": {"Ti": [2.44, 2.47, 2.63, 2.68], "Si": [2.5, 2.55, 2.65, 2.7]}, "next_atom_beyond_those_A": 3.1, "Voronoi_volume_A3": 14.4}, "nearest_atom_to_that_site_now_A": 2.14, "Ni_to_that_A": 4.75, "host_atoms_well_off_their_sites": 3, "over_the_lowest_form_eV": {"r²SCAN": 1.69}}, {"form": "G", "Ni": {"height_A": 2.16, "neighbours_A": {"Si": [2.29, 2.34, 2.4, 2.52, 2.89], "Ti": [2.51, 2.76, 2.77, 2.77, 2.81]}, "next_atom_beyond_those_A": 3.04, "Voronoi_volume_A3": 13.2, "from_the_nearest_Si_site_A": 0.17, "Bader_charge_e": -0.64, "moment_muB": 0.0}, "emptiest_Si_site_before_it_was_emptied": {"height_A": 0.5, "neighbours_A": {"Ti": [2.44, 2.47, 2.63, 2.68], "Si": [2.5, 2.55, 2.65, 2.7]}, "next_atom_beyond_those_A": 3.1, "Voronoi_volume_A3": 14.4}, "nearest_atom_to_that_site_now_A": 1.82, "Ni_to_that_A": 4.83, "host_atoms_well_off_their_sites": 2, "over_the_lowest_form_eV": {"r²SCAN": 1.87}}, {"form": "H", "Ni": {"height_A": 2.19, "neighbours_A": {"Si": [2.24, 2.33, 2.41, 2.59, 2.66], "Ti": [2.55, 2.65, 2.81, 2.81]}, "next_atom_beyond_those_A": 2.91, "Voronoi_volume_A3": 13.0, "from_the_nearest_Si_site_A": 0.07, "Bader_charge_e": -0.64, "moment_muB": 0.0}, "emptiest_Si_site_before_it_was_emptied": {"height_A": 1.64, "neighbours_A": {"Si": [2.27, 2.42, 2.54, 2.7, 2.78, 2.91], "Ti": [2.45, 2.59, 2.73]}, "next_atom_beyond_those_A": 2.96, "Voronoi_volume_A3": 13.6}, "nearest_atom_to_that_site_now_A": 2.11, "Ni_to_that_A": 4.61, "host_atoms_well_off_their_sites": 2, "over_the_lowest_form_eV": {"r²SCAN": 2.03}}], "main_hops": [{"hop": 1, "between_forms": ["D", "B"], "atoms_that_move_A": [["Si", 2.14], ["Ni", 2.12], ["Si", 0.96]], "Ni_at_the_top": {"height_A": 0.85, "neighbours_A": {"Si": [2.32, 2.39, 2.41, 2.44, 2.64, 2.77], "Ti": [2.6, 2.64, 2.88, 2.93]}, "next_atom_beyond_those_A": 3.07, "Voronoi_volume_A3": 13.3, "Bader_charge_e": -0.5, "moment_muB": 0.0}, "top": "A saddle that converged only to 0.22 eV/Å.", "top_over_its_two_ends_eV": {"r²SCAN": [0.2, 0.82]}, "top_over_the_lowest_form_eV": {"r²SCAN": 1.44}}, {"hop": 2, "between_forms": ["D", "C"], "atoms_that_move_A": [["Si", 2.01], ["Si", 0.97], ["Si", 0.85]], "Si_at_the_top": {"height_A": 1.55, "neighbours_A": {"Si": [2.29, 2.42], "Ni": [2.35], "Ti": [2.59, 2.61, 2.63]}, "next_atom_beyond_those_A": 3.07, "Voronoi_volume_A3": 15.5, "Bader_charge_e": -0.46, "moment_muB": 0.0}, "top_over_its_two_ends_eV": {"r²SCAN": [0.55, 0.75]}, "top_over_the_lowest_form_eV": {"r²SCAN": 1.79}}, {"hop": 3, "between_forms": ["G", "E"], "atoms_that_move_A": [["Ni", 1.81], ["Si", 1.73], ["Si", 1.63], ["Si", 1.23], ["Si", 0.96]], "Ni_at_the_top": {"height_A": 1.91, "neighbours_A": {"Si": [2.29, 2.32, 2.33, 2.33, 2.97], "Ti": [2.59, 2.61, 2.62, 2.7]}, "next_atom_beyond_those_A": 3.38, "Voronoi_volume_A3": 12.7, "Bader_charge_e": -0.86, "moment_muB": 0.0}, "top_over_its_two_ends_eV": {"r²SCAN": [0.27, 0.76]}, "top_over_the_lowest_form_eV": {"r²SCAN": 2.14}}, {"hop": 4, "between_forms": ["F", "H"], "atoms_that_move_A": [["Si", 2.61], ["Si", 2.08], ["Si", 1.86]], "Si_at_the_top": {"height_A": 2.52, "neighbours_A": {"Si": [2.31, 2.37, 2.38, 2.42], "Ti": [2.52, 2.57, 2.58, 2.65]}, "next_atom_beyond_those_A": 3.23, "Voronoi_volume_A3": 13.0, "Bader_charge_e": -0.72, "moment_muB": -0.0}, "top_over_its_two_ends_eV": {"r²SCAN": [0.65, 0.31]}, "top_over_the_lowest_form_eV": {"r²SCAN": 2.34}}], "lowest_route_along_[1-10]": {"hops_in_a_repeat": 8, "repeat_A": {"[1-10]": 4.76, "normal to [1-10]": 0.0}, "highest_hop": 2, "migration_barrier_eV": {"r²SCAN": 1.79, "PBEsol": 1.86, "RPBE": 1.66}}, "lowest_route_along_the_normal_to_[1-10]": {"highest_hop": 4, "migration_barrier_eV": {"r²SCAN": 2.34, "PBEsol": 2.71, "RPBE": 2.33}}}], "result": {"in the perfect crystal": {"migration_barrier_eV": {"r²SCAN": 0.85, "PBEsol": 0.8, "RPBE": 0.78}}, "along [1-10]": {"migration_barrier_eV": {"r²SCAN": 1.79, "PBEsol": 1.86, "RPBE": 1.66}}, "along the normal to [1-10]": {"migration_barrier_eV": {"r²SCAN": 2.34, "PBEsol": 2.71, "RPBE": 2.33}}, "segregation_energy_eV_negative_if_bound": {"r²SCAN": -3.65, "PBEsol": -3.81, "RPBE": -3.34}, "easiest_top_over_the_lowest_state_in_the_perfect_crystal_eV": {"r²SCAN": -1.86, "PBEsol": -1.95, "RPBE": -1.68}, "easiest_direction_less_the_perfect_crystal_eV": {"r²SCAN": 0.94, "PBEsol": 1.06, "RPBE": 0.88}, "agreement": "The methods agree on the sign. In r²SCAN, PBEsol and RPBE the migration barrier is higher along the boundary. They span 0.18 eV, or 17% of the largest.", "with_the_segregation_energy_counted": {"about": "That difference plus the segregation energy is the change in the activation energy of the flux that this defect carries, while it's dilute and in equilibrium with the perfect crystal. A strongly bound one soon fills its sites, and then gains less. Another defect may carry more.", "easiest_direction_less_the_perfect_crystal_eV": {"r²SCAN": -2.71, "PBEsol": -2.75, "RPBE": -2.46}, "agreement": "The methods agree on the sign. In r²SCAN, PBEsol and RPBE that flux has a lower activation energy along the boundary. They span 0.29 eV, or 11% of the largest."}, "log10_rates": {"about": "The common logarithm of (kT/h) exp(−E/kT), per second, with that migration barrier as E. The prefactor is assumed, and entropies and correlation are left out, so it may be off by a few powers of ten. It's for a defect that is already there.", "at_100_C": {"easiest direction": {"r²SCAN": -11.3, "PBEsol": -12.2, "RPBE": -9.5, "spread": 2.7}, "perfect crystal": {"r²SCAN": 1.4, "PBEsol": 2.1, "RPBE": 2.4, "spread": 1.0}}, "at_400_C": {"easiest direction": {"r²SCAN": -0.3, "PBEsol": -0.8, "RPBE": 0.7, "spread": 1.5}, "perfect crystal": {"r²SCAN": 6.8, "PBEsol": 7.2, "RPBE": 7.3, "spread": 0.5}}}}, "structures": {"of": "Ni in place of Si, with one Si vacancy, at the boundary, relaxed in r²SCAN", "cell_A": [[9.5151, 0.0, 0.0], [3.6002, 7.5218, 0.0], [0.0, 0.0, 28.5201]], "boundary_at_z_A": 14.26, "symbols": "Ti Ti Ti Ti Ti Ti Ti Ti Si Si Si Si Si Si Si Si Si Si Si Si Ti Ti Ti Ti Ti Ti Ti Ti Ti Ti Ti Ti Ti Ti Ti Ti Ti Ti Ti Ti Ti Ti Ti Ti Ti Ti Ti Ti Ti Ti Ti Ti Ti Ti Ti Ti Ti Ti Ti Ti Si Si Si Si Si Si Si Si Si Si Si Si Si Si Si Si Si Si Si Si Si Si Si Si Si Si Si Si Si Si Si Si Si Si Si Si Si Si Si Si Si Si Si Si Si Si Si Si Si Si Si Si Si Si Si Si Si Si Si Si Si Si Si Si Si Si Si Si Si Si Si Si Si Si Si Si Si Si Si Si Si Si Ni", "lowest_form_A": [[-0.02, 3.61, 1.32], [1.09, 0.76, 1.96], [3.6, 1.86, 27.32], [2.4, 4.92, 28.02], [4.74, 3.61, 1.32], [5.85, 0.76, 1.96], [8.36, 1.86, 27.32], [7.16, 4.92, 28.02], [0.09, 6.03, 0.62], [2.33, 2.71, 0.8], [2.41, 7.12, 0.99], [1.09, 3.11, 26.73], [-0.12, 5.99, 26.88], [1.19, 0.91, 28.02], [4.85, 6.03, 0.62], [7.09, 2.71, 0.8], [7.17, 7.12, 0.99], [5.85, 3.11, 26.73], [4.64, 5.99, 26.88], [5.94, 0.91, 28.02], [2.33, 7.08, 3.68], [3.47, 4.2, 4.34], [1.07, 3.01, 6.09], [2.23, 0.13, 6.7], [3.42, 6.45, 8.45], [-0.17, 3.56, 9.06], [2.18, 2.35, 10.83], [2.19, 7.02, 11.41], [-0.33, 5.84, 13.23], [1.1, 2.84, 13.68], [3.78, 3.77, 15.59], [2.67, 6.67, 16.23], [1.38, 0.41, 17.83], [0.24, 3.28, 18.52], [2.55, 4.51, 20.29], [1.38, 7.42, 20.87], [0.11, 1.12, 22.63], [3.69, 4.03, 23.23], [1.28, 5.23, 24.97], [1.25, 0.68, 25.58], [7.09, 7.08, 3.68], [8.23, 4.2, 4.34], [5.83, 3.01, 6.09], [6.99, 0.13, 6.69], [8.17, 6.45, 8.45], [4.59, 3.56, 9.07], [6.95, 2.36, 10.83], [6.97, 6.97, 11.4], [4.4, 5.72, 13.21], [5.78, 2.74, 13.77], [8.51, 3.7, 15.48], [7.5, 6.6, 16.22], [6.15, 0.36, 17.92], [5.0, 3.29, 18.51], [7.3, 4.51, 20.29], [6.14, 7.42, 20.87], [4.86, 1.11, 22.63], [8.45, 4.03, 23.23], [6.03, 5.23, 24.97], [6.01, 0.68, 25.57], [2.32, 4.87, 2.14], [3.5, 1.92, 2.78], [-0.01, 5.94, 3.03], [1.12, 3.1, 3.54], [1.06, 0.75, 4.52], [1.09, 5.38, 5.16], [3.48, 1.85, 5.31], [3.5, 6.49, 5.9], [3.41, 4.18, 6.89], [-0.18, 1.29, 7.5], [1.07, 5.29, 7.66], [2.25, 2.4, 8.26], [2.15, 0.09, 9.26], [2.16, 4.71, 9.82], [-0.16, 1.21, 10.03], [-0.15, 5.83, 10.63], [-0.24, 3.54, 11.61], [0.91, 0.59, 12.24], [2.15, 4.66, 12.31], [3.44, 1.77, 13.0], [1.94, 7.14, 13.87], [1.48, 4.92, 14.9], [0.75, 0.52, 14.86], [1.37, 2.73, 16.28], [0.26, 5.52, 16.95], [3.83, 1.48, 17.2], [2.59, 4.4, 17.74], [2.62, 6.75, 18.74], [2.61, 2.13, 19.29], [0.16, 5.64, 19.49], [0.16, 1.03, 20.06], [0.18, 3.36, 21.08], [3.77, 6.28, 21.66], [2.47, 2.26, 21.84], [1.3, 5.17, 22.42], [1.34, 7.49, 23.42], [1.32, 2.88, 24.04], [3.63, 6.4, 24.19], [3.61, 1.78, 24.76], [3.64, 4.05, 25.82], [2.42, 7.05, 26.36], [7.08, 4.87, 2.14], [8.26, 1.92, 2.78], [4.75, 5.94, 3.03], [5.88, 3.1, 3.54], [5.81, 0.75, 4.51], [5.85, 5.38, 5.16], [8.24, 1.85, 5.31], [8.25, 6.49, 5.89], [8.16, 4.18, 6.89], [4.57, 1.28, 7.49], [5.84, 5.29, 7.67], [7.01, 2.4, 8.26], [6.92, 0.09, 9.25], [6.91, 4.72, 9.86], [4.6, 1.2, 10.01], [4.62, 5.82, 10.64], [4.53, 3.52, 11.64], [5.67, 0.63, 12.17], [6.98, 4.58, 12.41], [8.19, 2.0, 13.18], [6.63, 6.98, 13.88], [6.18, 4.86, 14.97], [5.94, 0.36, 15.24], [6.22, 2.56, 16.31], [4.99, 5.56, 16.97], [8.47, 1.56, 17.11], [7.36, 4.38, 17.73], [7.36, 6.75, 18.73], [7.38, 2.13, 19.31], [4.92, 5.65, 19.49], [4.9, 1.03, 20.07], [4.94, 3.36, 21.08], [8.53, 6.27, 21.66], [7.23, 2.26, 21.84], [6.06, 5.17, 22.42], [6.1, 7.49, 23.43], [6.08, 2.88, 24.04], [8.39, 6.4, 24.18], [8.37, 1.78, 24.76], [8.4, 4.05, 25.82], [7.18, 7.05, 26.36], [2.85, 1.36, 15.18]], "top_of_the_easiest_route_A": [[-0.02, 3.61, 1.32], [1.09, 0.76, 1.96], [3.6, 1.86, 27.32], [2.4, 4.92, 28.02], [4.74, 3.61, 1.32], [5.85, 0.76, 1.96], [8.36, 1.86, 27.32], [7.16, 4.92, 28.02], [0.09, 6.03, 0.62], [2.33, 2.71, 0.8], [2.41, 7.12, 0.99], [1.09, 3.11, 26.73], [-0.12, 5.99, 26.88], [1.19, 0.91, 28.02], [4.85, 6.03, 0.62], [7.09, 2.71, 0.8], [7.17, 7.12, 0.99], [5.85, 3.11, 26.73], [4.64, 5.99, 26.88], [5.94, 0.91, 28.02], [2.35, 7.08, 3.67], [3.49, 4.2, 4.33], [1.12, 3.0, 6.07], [2.28, 0.12, 6.67], [3.48, 6.45, 8.41], [-0.1, 3.56, 9.03], [2.28, 2.36, 10.8], [2.29, 6.99, 11.38], [-0.22, 5.76, 13.19], [1.12, 2.76, 13.65], [3.69, 3.7, 15.5], [2.48, 6.64, 16.26], [1.3, 0.39, 17.96], [0.19, 3.25, 18.52], [2.5, 4.5, 20.31], [1.32, 7.41, 20.89], [0.07, 1.11, 22.65], [3.65, 4.03, 23.25], [1.26, 5.23, 24.98], [1.23, 0.68, 25.58], [7.11, 7.08, 3.68], [8.25, 4.2, 4.33], [5.87, 3.0, 6.07], [7.04, 0.12, 6.68], [8.25, 6.45, 8.44], [4.66, 3.55, 9.02], [7.02, 2.35, 10.79], [7.05, 7.0, 11.38], [4.59, 5.79, 13.05], [5.89, 2.85, 13.72], [8.43, 3.72, 15.51], [7.45, 6.67, 16.27], [6.09, 0.35, 17.89], [4.95, 3.31, 18.54], [7.25, 4.5, 20.29], [6.08, 7.42, 20.9], [4.83, 1.11, 22.64], [8.41, 4.03, 23.25], [6.02, 5.23, 24.98], [5.98, 0.68, 25.58], [2.33, 4.87, 2.14], [3.51, 1.92, 2.78], [0.01, 5.94, 3.02], [1.14, 3.1, 3.53], [1.09, 0.75, 4.5], [1.12, 5.37, 5.15], [3.53, 1.85, 5.29], [3.54, 6.49, 5.87], [3.46, 4.17, 6.87], [-0.12, 1.28, 7.46], [1.14, 5.29, 7.65], [2.31, 2.4, 8.23], [2.24, 0.09, 9.22], [2.24, 4.71, 9.83], [-0.1, 1.2, 9.97], [-0.06, 5.82, 10.61], [-0.15, 3.52, 11.59], [1.04, 0.58, 12.07], [2.33, 4.6, 12.39], [3.54, 1.97, 13.13], [2.05, 6.92, 13.83], [2.06, 1.69, 15.81], [1.37, 4.74, 15.05], [0.16, 5.45, 17.01], [3.8, 1.52, 17.3], [2.52, 4.38, 17.74], [2.56, 6.7, 18.76], [2.54, 2.15, 19.32], [0.11, 5.61, 19.52], [0.07, 1.03, 20.1], [0.14, 3.35, 21.09], [3.72, 6.27, 21.69], [2.44, 2.26, 21.86], [1.25, 5.16, 22.43], [1.32, 7.48, 23.44], [1.3, 2.87, 24.05], [3.6, 6.4, 24.2], [3.58, 1.78, 24.77], [3.63, 4.04, 25.82], [2.41, 7.05, 26.36], [7.09, 4.87, 2.14], [8.27, 1.92, 2.78], [4.77, 5.94, 3.02], [5.9, 3.1, 3.53], [5.84, 0.75, 4.51], [5.88, 5.37, 5.15], [8.28, 1.85, 5.29], [8.29, 6.49, 5.88], [8.22, 4.17, 6.87], [4.62, 1.28, 7.48], [5.9, 5.29, 7.64], [7.07, 2.4, 8.23], [6.98, 0.09, 9.23], [7.0, 4.7, 9.83], [4.68, 1.2, 10.01], [4.7, 5.82, 10.54], [4.62, 3.53, 11.57], [5.78, 0.62, 12.26], [7.07, 4.64, 12.36], [8.21, 1.86, 13.01], [6.89, 7.13, 13.85], [9.33, 1.15, 15.1], [6.14, 4.92, 14.99], [5.69, 0.51, 14.98], [6.12, 2.59, 16.3], [4.86, 5.54, 17.05], [8.34, 1.56, 17.18], [7.27, 4.39, 17.72], [7.29, 6.72, 18.77], [7.28, 2.12, 19.37], [4.86, 5.65, 19.53], [4.86, 1.02, 20.08], [4.89, 3.35, 21.1], [8.48, 6.26, 21.68], [7.19, 2.25, 21.88], [6.02, 5.16, 22.43], [6.07, 7.48, 23.44], [6.04, 2.87, 24.06], [8.36, 6.4, 24.2], [8.34, 1.78, 24.77], [8.39, 4.05, 25.82], [7.17, 7.05, 26.36], [1.43, -0.51, 15.27]]}, "notes_on_the_results": {"doubts": ["For Ni in place of Si, with one Si vacancy, at the boundary: in its lowest form the two sides have sheared by 0.4 Å, which one defect couldn't do to a wide boundary, so its energy depends on the cell's coverage.", "For Ni in place of Si, with one Si vacancy, at the boundary: its highest hop along the normal to [1-10] moves 3 atoms at once, by 6.5 Å in all, in a cell only 8.3 Å wide, so its barrier may depend on that width."]}, "run_times": ["search for forms and paths on the learned potential PET-MAD (143 atoms): 5,635 s on 16 vCPUs (AMD EPYC).", "r²SCAN relaxations of forms, paths and saddles in the DFT code, 24 runs (143 atoms): 33 to 308 s each on one H100.", "force constants on the learned potential PET-MAD, from which DFT's optimiser starts, 18 runs (143 atoms): 53 to 208 s each on 8 vCPUs (AMD EPYC, Intel Xeon).", "search for forms and paths on the learned potential PET-MAD, 20 runs (95 to 143 atoms): 2 to 2,392 s each on 8 vCPUs (AMD EPYC, Intel Xeon).", "r²SCAN single point, with a search for lower electronic states, in the DFT code, 19 runs (95 to 144 atoms): 22 to 40 s each on one H100.", "PBEsol stresses of the perfect crystal, for its lattice, in the DFT code (6 atoms): 76 s on 16 vCPUs (AMD EPYC).", "PBEsol single point, with a search for lower electronic states, in the DFT code, 6 runs (95 to 144 atoms): 16 to 24 s each on one H100.", "RPBE stresses of the perfect crystal, for its lattice, in the DFT code (6 atoms): 59 s on 16 vCPUs (AMD EPYC).", "RPBE single point, with a search for lower electronic states, in the DFT code, 6 runs (95 to 144 atoms): 16 to 30 s each on one H100.", "r²SCAN relaxations of forms, paths and saddles in the DFT code, 17 runs (95 atoms): 307 to 1,504 s each on 8 vCPUs (AMD EPYC 9755).", "r²SCAN single point, with a search for lower electronic states, in the DFT code (96 atoms): 307 s on 8 vCPUs (AMD EPYC).", "PBEsol single point, with a search for lower electronic states, in the DFT code (96 atoms): 206 s on 8 vCPUs (AMD EPYC).", "RPBE single point, with a search for lower electronic states, in the DFT code (96 atoms): 165 s on 8 vCPUs (AMD EPYC)."]}